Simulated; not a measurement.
{"formula": "Li6Mn5O10", "space_group": "Cm", "property": "magnetic ground state among collinear orders", "method": {"name": "r²SCAN+U (U = 1.7 eV on Mn)", "program": "dft", "known_error": "On oxides and halides with a U in our tests, it told rightly whether a magnet has a net moment or is an antiferromagnet in 158 of 184, missed measured ordered moments by 0.3 μB on average, and gave an order to 10 of 11 that really have none. Its competing phases and elements may have used any of our builds. Put on one zero, their energies agreed within 0.13 meV per atom in nine of ten, but about one magnetic run in fifty ended in another state."}, "notes": ["The moments are spins alone, and a site's is that within a sphere whose radius is about 0.4 of its atom's shortest bond.", "A label such as Mn1 counts that element's sites, in the structure's order.", "In our tests on oxides, the gap in r²SCAN with a U missed measured ones by 0.5 eV on average, and was about as often too wide as too narrow."], "caution": "Some of these results are doubtful; see the notes after them.", "values": {"magnetic_order": "antiferromagnetic", "kind_of_order_is_decided_in_this_method": true, "net_moment_μB_per_formula_unit": 0.0, "site_moments_μB": {"Mn1": [4.13, -4.13], "Mn2": [3.27, -3.27], "Mn3": [3.32, -3.32], "O2": [0.03, -0.03], "O3": [0.05, -0.05], "O4": [0.09, -0.09, 0.03, -0.03], "O5": [0.06, -0.06, 0.0], "O6": [0.04, -0.04]}, "list_of_orders": [{"order": "the ground state's order (spins opposed in all of the Mn3–Mn3 pairs at 2.86 Å, all of the Mn2–Mn3 pairs at 2.89 Å and all of the Mn1–Mn2 pairs at 2.99 Å)", "energy_meV_per_magnetic_atom": -32}, {"order": "spins opposed in none of the Mn3–Mn3 pairs at 2.86 Å, all of the Mn2–Mn3 pairs at 2.89 Å, all of the Mn1–Mn2 pairs at 2.99 Å and none of the Mn1–Mn1 pairs at 5.10 Å", "energy_meV_per_magnetic_atom": -27}, {"order": "spins opposed in none of the Mn3–Mn3 pairs at 2.86 Å, all of the Mn2–Mn3 pairs at 2.89 Å, all of the Mn1–Mn2 pairs at 2.99 Å and all of the Mn1–Mn1 pairs at 5.10 Å", "energy_meV_per_magnetic_atom": -27}, {"order": "parallel spins", "energy_meV_per_magnetic_atom": 0}]}, "structure": {"cell": {"a": 5.629, "b": 14.522, "c": 5.109, "beta": 92.55}, "sites": [["Li", "4b", 0, 0.0919, 0], ["Li", "4b", 0.1014, 0.3986, 0.8208], ["Li", "4b", 0.1601, 0.2161, 0.8057], ["Mn", "2a", 0.8439, 0, 0.4346], ["Mn", "4b", 0.3305, 0.2963, 0.382], ["Mn", "4b", 0.3486, 0.098, 0.3719], ["O", "2a", 0.1772, 0, 0.1911], ["O", "2a", 0.4823, 0, 0.593], ["O", "4b", 0.1841, 0.1934, 0.1764], ["O", "4b", 0.197, 0.392, 0.1742], ["O", "4b", 0.4416, 0.3807, 0.6486], ["O", "4b", 0.4522, 0.1963, 0.6058]], "relaxed_in": "r²SCAN+U (U = 1.7 eV on Mn)", "starting_structure": "a calculated one from the Materials Project"}, "ground_state": {"method": "r²SCAN+U", "program": "dft", "energy_above_hull_meV_per_atom": 58}, "notes_on_the_results": {"notes": ["By their coarse meshes of k-points, the list's energies can be several meV off.", "Spins are opposed in all of the Mn3–Mn3 pairs at 2.85 Å and in all of the Mn2–Mn3 pairs at 2.88 Å. The spins form alternating (110) layers, 0.9 to 1.1 Å apart.", "This is the lowest state found from 24 collinear starts. The list's distances and energies, per Mn, are from rougher runs with fewer k-points, on the structure relaxed from parallel spins. With the two compared states relaxed and with the full k-points, this state lies 34 meV per Mn below parallel spins. The list leaves out further states, from −25 up.", "In its magnetic order, a distortion strains the crystal by up to 0.2% and shifts atoms by up to 0.02 Å, which is averaged out in the structure that is given. Before that averaging, half of Mn3 has 6 O (4 at 1.92 to 1.94, 1 at 2.25 and 1 at 2.75 Å) and half has 6 O (4 at 1.92 to 1.95, 1 at 2.25 and 1 at 2.78 Å).", "The electrons with a U may settle in several states, and this is the lowest that a search found in this cell."]}}